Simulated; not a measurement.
{"formula": "Tl2CuI2F2", "space_group": "P-1", "property": "orbital make-up of the electronic states", "method": {"name": "r²SCAN+U+rVV10 (U = 3 eV on Cu), with Löwdin's projections of the states", "program": "our DFT code", "known_error": "In our tests on eleven compounds of Cr to Ni, VASP's U, which acts on other orbitals than our DFT code's, gave the d states 1 to 9 points more of the valence edge, in one made the lowest empty state another band's, and moved the d states' centre up by up to 0.4 eV and the anion's p down by up to 0.6 in the five where those were compared, while another choice of orbitals often changes a share by 10 to 60% of itself."}, "notes": ["Our DFT code projects the states on free atoms' orbitals, made orthogonal by Löwdin's method, and our own script averages over energy, so counts and shares are approximate.", "A shell's centre is the mean energy of the middle 80% of its filled states, over all its element's atoms, and its marks are the means around their 10% and 90% points. Its count includes its share of the bonds, so a formally empty shell has one too.", "What a shell has below the lowest energy that is counted, as in the 2s bands of N, O and F, is left out, so its count can be short.", "Energies are from the valence-band top, and states are counted down to −12 eV, or −17 for Tl 6s. A shell may have gaps between its marks, so its centre is a mean and needn't be a level. Weight in a distant band can pull a mark far out, and the centre too.", "The U lowers the filled states of the shell that it acts on and raises the empty ones, so these figures depend on its size.", "The shares of the highest filled and the lowest empty state are means over any states that are degenerate with them. Those within 0.3 eV can differ, since a flatter band nearby can outweigh that state.", "The rest of the states lies in shells that aren't named, such as most elements' outer s, or in no orbital, as between the atoms. Most metals' empty p shells aren't projected on, so their neighbours' counts and shares take in part of that weight.", "These states are calculated without spin–orbit coupling, which would split I 5p and Tl 6p.", "The remaining notes are on the crystal's structure and ground state.", "In our tests on five chlorides and bromides, the gap in r²SCAN with a U was up to 1.5 eV too narrow. We have tested no fluoride, whose gap may be several eV too narrow.", "With spin–orbit coupling a gap in r²SCAN+U+rVV10 is usually too narrow, so it needn't be nearer the real one than the gap without.", "r²SCAN+U+rVV10 can choose the wrong magnetic order, or give one to a crystal that really has none.", "Where Cu is beyond divalent, the gap and the moments can be false: r²SCAN with a U gave both to LaCuO₃, whose films are paramagnetic metals (Wang et al., arXiv:2504.07369, 2025)."], "caution": "The crystal's structure or ground state is in some doubt; see the notes after the results.", "structure": {"cell": {"a": 4.298, "b": 6.598, "c": 7.054, "alpha": 99.85, "beta": 104.68, "gamma": 105.93}, "sites": [["Tl", "2i", 0.4378, 0.6294, 0.2605], ["Cu", "1a", 0, 0, 0], ["I", "2i", 0.226, 0.8225, 0.7067], ["F", "2i", 0.0948, 0.2648, 0.9279]], "relaxed_in": "r²SCAN+U+rVV10 (U = 3 eV on Cu)", "starting_structure": "a calculated one from the Alexandria database"}, "values": {"filled_shells": {"Tl 6s": {"electrons_per_atom": 1.9, "centre_eV": -3.5, "lower_mark_eV": -5.8, "upper_mark_eV": -0.6}, "Tl 6p": {"electrons_per_atom": 0.7, "centre_eV": -3.12, "lower_mark_eV": -8.5, "upper_mark_eV": -1.0}, "Cu 3d": {"electrons_per_atom": 9.3, "centre_eV": -4.1, "lower_mark_eV": -5.9, "upper_mark_eV": -2.6}, "I 5p": {"electrons_per_atom": 5.3, "centre_eV": -1.55, "lower_mark_eV": -4.0, "upper_mark_eV": -0.5}, "F 2p": {"electrons_per_atom": 5.6, "centre_eV": -4.27, "lower_mark_eV": -6.0, "upper_mark_eV": -2.2}}, "shares_within_0.3_eV_of_the_valence_band_top_percent": {"I 5p": 68, "Tl 6s": 23, "F 2p": 4, "Cu 3d": 3, "Tl 6p": 2, "the rest": 1}, "shares_within_0.3_eV_of_the_conduction_band_bottom_percent": {"Cu 3d": 54, "I 5p": 25, "F 2p": 11, "Tl 6p": 4, "Tl 6s": 3, "the rest": 3}, "shares_of_the_highest_filled_state_percent": {"I 5p": 69, "Tl 6s": 24, "F 2p": 4, "Cu 3d": 2, "Tl 6p": 1, "the rest": 1}, "shares_of_the_lowest_empty_state_percent": {"Cu 3d": 56, "I 5p": 22, "F 2p": 9, "Tl 6p": 6, "Tl 6s": 2, "the rest": 4}}, "ground_state": {"method": "r²SCAN+U+rVV10", "program": "our DFT code", "energy_above_hull_meV_per_atom": 42, "magnetic_order": "antiferromagnetic"}, "notes_on_the_results": {"notes": ["The remaining notes are on the crystal's structure and ground state.", "The electrons with a U may settle in several states, and this is the lowest that a search found in this cell."]}, "run_times": {"this_property": ["Our DFT code, r²SCAN+U+rVV10 single point with density of states (14 atoms, 105 k-points, 630-point k-mesh for the density of states, spin-polarised): 3.4 min on 16 vCPUs (Intel Xeon)."]}}